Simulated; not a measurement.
{"formula": "CrGeTe3", "space_group": "R-3", "property": "one free layer's structure and bands, and the energy to peel it off the crystal", "method": {"name": "r²SCAN+rVV10, with HSE06 for the gap that is marked so", "program": "dft", "known_error": "Layers with moments or a Hubbard U are all but untested against measurement, and in our tests of r²SCAN+rVV10 on others its exfoliation energies lay within the wide scatter of measurements for three crystals and 35% under the one measurement for a fourth, the gaps of 11 monolayers were on average a fifth narrower than tunnelling spectra give on a substrate (which itself narrows them), and the ionisation energies of three dichalcogenides were within 0.15 eV of the usual values on a substrate, so that with the narrow gaps their affinities came out 0.4 to 0.6 eV too large, while wide-gap BN's ionisation energy was 1.5 eV too small. Those tests were all without HSE06."}, "notes": ["The layer's other figures leave out spin–orbit coupling.", "The free layer keeps the order of spins that it has within the crystal, and no other was tried.", "The shortest contact between the crystal's layers is Te–Te.", "The layer was relaxed with about 14 Å of vacuum between its images, keeping its symmetry, and wasn't tested for distortions or unstable vibrations. Its cell is converged to about 0.3% by its stress, with any steps made between relaxations in fixed cells.", "The space group and the ground state are the bulk crystal's, as are the sizes of the errors in the later notes, though their warnings about the method hold for the layer too.", "The remaining notes are on the crystal's structure and ground state.", "Without a U, the gap in r²SCAN+rVV10 of a compound with moments on an open d shell can be several times too narrow.", "With spin–orbit coupling a gap in r²SCAN+rVV10 is usually too narrow, so it needn't be nearer the real one than the gap without.", "r²SCAN+rVV10 can choose the wrong magnetic order, or give one to a crystal that really has none."], "caution": "Some of these results are doubtful; see the notes after them.", "values": {"exfoliation_energy_meV_per_Å2": 18.0, "exfoliation_energy_meV_per_atom": 74, "layer_band_gap_eV": 0.71, "layer_gap_is_direct": false, "layer_least_direct_gap_within_one_spin_eV": 1.17, "layer_valence_top_at": "Γ", "layer_conduction_bottom_at": "a point near K", "layer_band_gap_hse06_eV": 1.03, "layer_band_gap_with_spin_orbit_eV": 0.48, "layer_ionisation_energy_eV": 5.18, "layer_electron_affinity_eV": 4.47, "layer_magnetic_order": "ferromagnetic", "layer_net_moment_μB_per_formula_unit": 3.0, "layer_thickness_between_outermost_nuclei_Å": 3.46, "layer_strain_when_freed_percent": -0.3, "layer_spacing_in_the_crystal_Å": 6.92, "shortest_contact_between_layers_Å": 4.11}, "structure": {"free_layer": {"layer_group_in_its_standard_setting": "p-31m", "cell": {"a": 6.855, "b": 6.855, "gamma": 120.0}, "columns": ["element", "x", "y", "height_Å", "moment_within_its_sphere_μB"], "atoms": [["Cr", 0.3333, 0.6667, 0.0, 3.19], ["Cr", 0.6667, 0.3333, 0.0, 3.19], ["Ge", 0.0, 0.0, -1.188, 0.03], ["Ge", 0.0, 0.0, 1.188, 0.03], ["Te", 0.0, 0.631, -1.732, -0.09], ["Te", 0.369, 0.369, -1.732, -0.09], ["Te", 0.631, 0.0, -1.732, -0.09], ["Te", 0.0, 0.369, 1.732, -0.09], ["Te", 0.369, 0.0, 1.732, -0.09], ["Te", 0.631, 0.631, 1.732, -0.09]], "relaxed_in": "r²SCAN+rVV10"}, "bulk_crystal": {"cell": {"a": 6.875, "c": 20.771}, "sites": [["Cr", "6c", 0, 0, 0.1658], ["Ge", "6c", 0, 0, 0.4427], ["Te", "18f", -0.0029, 0.3671, 0.583]], "relaxed_in": "r²SCAN+rVV10", "starting_structure": "a measured one from the Crystallography Open Database"}}, "ground_state": {"method": "r²SCAN+rVV10", "program": "dft", "energy_above_hull_meV_per_atom": 0, "magnetic_order": "ferromagnetic"}, "notes_on_the_results": {"notes": ["The edges of the layer's gap belong to opposite spins.", "Where the edges lie is less sure than the gap, since other valleys may come close.", "In HSE06, by the DFT code, at the same positions and without spin–orbit coupling, the layer's gap is 1.03 eV. The crystal's gap in HSE06 is 0.83 eV.", "In the DFT code's r²SCAN+rVV10, the layer's gap is 0.48 eV with spin–orbit coupling and 0.71 eV without. The run with it was started with the spins along the layer's normal."]}, "run_times": {"this_property": ["r²SCAN+rVV10 single point, 7 runs (10 atoms, 150 k-points, spin-polarised): 14 to 84 s each on 16 vCPUs, summing to 5.1 min.", "r²SCAN+rVV10 single point, 3 runs (10 atoms, spin-polarised, cell with vacuum): from 37 s to 63 s (both of those: 25 k-points) on 4 vCPUs, summing to 2.5 min.", "r²SCAN+rVV10 relaxation in a fixed cell, 3 runs (10 atoms, 25 k-points, spin-polarised, cell with vacuum): from 36 s to 2.2 min (both of those: 3 steps) on 16 vCPUs, summing to 3.5 min.", "r²SCAN+rVV10 single point with band energies, 6 runs (10 atoms, 25 k-points, spin-polarised, cell with vacuum): from 22 s (bands at 38 k-points) to 1.8 min (bands at 63 k-points) on 16 vCPUs, summing to 4.8 min.", "HSE06 single point with band energies, 3 runs (10 atoms, bands at 6 k-points, spin-polarised): from 2.2 min (25 k-points) to 6.9 min (12 k-points, cell with vacuum) on 16 vCPUs, summing to 11 min.", "PBEsol+U single point, 7 runs (10 atoms, spin-polarised): from 4 s to 20 s (both of those: 16 k-points) on 4 vCPUs, summing to 84 s.", "HSE06 single point (10 atoms, 12 k-points, spin-polarised, cell with vacuum): 98 s on 16 vCPUs (AMD EPYC).", "PBEsol+U search for the lowest filling of the orbitals (10 atoms, 16 k-points, spin-polarised, light settings): 2.3 min on 4 vCPUs (Intel Xeon).", "r²SCAN+rVV10+SOC single point with band energies, 2 runs (10 atoms, 32 k-points, cell with vacuum): 97 s (bands at 15 k-points) and 1.9 min (with a search for the band edges) on 16 vCPUs (AMD EPYC).", "Together these used 8.4 vCPU-hours."]}}